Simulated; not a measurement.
{"step": "O–H + H′₂ → O–H′ + HH′", "site": "a dangling bond on O, backed by one Si", "place": "3.3 Å into the amorphous SiO₂ from interface 1, the Si face, (0001), of 4H-SiC under SiO₂", "stack": "SiO₂ on the polar faces of 4H-SiC", "series": ["the step X–H + H′₂ → X–H′ + HH′ (X is the site's own atom), at the dangling bonds in a stack of SiO₂ on the polar faces of 4H-SiC"], "model": "The clean cell has 282 atoms and is 11.1 × 11.1 Å in the plane. It repeats 15 Å of 4H-SiC and 11 Å of amorphous SiO₂, with no vacuum. In the plane the 4H-SiC has r²SCAN's lattice constant (a = 3.078 Å). The film is one small, fully bonded network of about 2.2 g/cm³, which stands in for the glass. Interface 1 has 11 Si–O bonds to the film, with one C adatom on three Si. Interface 2 has eight C–Si and three C–O bonds to the film. The cell is one of 48 networks that were annealed by switching bonds under a model of springs, with eight H atoms on chosen sorts of site. The learned potential PET-MAD relaxed the lowest, and r²SCAN chose among eight for a low energy, a clean gap, a small field in the channel and a usual density. The cell was aged until 47 anneals and pushes with PET-MAD proposed nothing that r²SCAN put 0.01 eV lower. r²SCAN then relaxed its atoms and its period. A real interface has many local structures, and this is only one.", "method": "Plane-wave PAW DFT in our DFT code, with waves that fade out about a cutoff of 510 eV and end at 561, the one k-point (¼, ¼, ¼) and 0.01 eV of Gaussian smearing. A model of springs sketched routes for this step, with its possible partners and the sides from which they meet. A learned potential followed those, and proposed 3 routes. The meta-GGA r²SCAN took a single point at each one's top, and relaxed the ends of each, with all atoms free in a fixed lattice. It ran a climbing-image nudged elastic band of five inner images on 2 of them, and the one with about the lowest top is given, with a preference for the named bonds and for low ends. The screened hybrid HSE06 then relaxed that route's ends and band again. The values in the double range-separated hybrid HISS are single points on HSE06's structures. The values in r²SCAN+rVV10 and the GGA RPBE are single points on r²SCAN's structures. The periodic images of each stage's fitted dipole are removed by this study's own model of layered dielectrics. Every functional's start, top and end were solved with a search for lower electronic states. This is one step at one site of one model, and another mechanism can be lower. The energies have no vibrations, tunnelling or temperature.", "known_errors": "Against 10 measured activation energies of H₂'s reaction with dangling bonds and of the H's loss, with zero-point terms, HSE06 was 0.35 eV off on average (16% of their size). That missed our marks, but beat predicting no change between like cases. The others' mean misses were: HISS 0.36 eV (17%), r²SCAN 0.39 eV (18%). At the Si and Ge of a channel, its barriers counted from H₂ in the gas were on average 0.33 eV too low (21%), and its energies to free an H atom 0.48 eV too high (18%). Some of the measured barriers count from H₂ dissolved in the oxide, which could move that first error by 0.1 eV (6%) either way. Those are all in Si, SiGe, SiC or SiO₂, and no other material's, passivant's or step's energy was checked. In 162 cases drawn at random, a wider search from another seed found a top over 0.1 eV lower in r²SCAN for 11, by up to 1.05 eV (65% of its barrier). In 124 cases, VASP's r²SCAN barrier on the same structures differed by 0.01 eV on average (0.9%).", "conventions": "The reaction energy is the end's less the start's. Each is this route's own local minimum, with the reactants or the products side by side, and their lowest form can lie well under it. Atoms keep their numbers in the clean stack, but for added ones and the site's own H, which follow those, and z runs across the layers. Each near atom is given in one periodic image, so a bond may cross the cell's edge. An IAO charge is an atom's charge in our DFT code's intrinsic atomic orbitals.", "bonds_in_HSE06": {"broken": ["O190–H283", "H284–H285"], "formed": ["O190–H284", "H283–H285"]}, "barrier_eV": {"HSE06": 3.13, "HISS": 3.25, "r²SCAN": 3.08, "r²SCAN+rVV10": 3.08, "RPBE": 3.08}, "reverse_barrier_eV": {"HSE06": 3.19, "HISS": 3.32, "r²SCAN": 3.13, "r²SCAN+rVV10": 3.12, "RPBE": 3.12}, "reaction_energy_eV": {"HSE06": -0.06, "HISS": -0.07, "r²SCAN": -0.05, "r²SCAN+rVV10": -0.05, "RPBE": -0.03}, "eV over the neutral passivated site alone and H₂ in the gas": {"start": {"HSE06": 0.18, "HISS": 0.15, "r²SCAN": 0.1, "r²SCAN+rVV10": 0.0, "RPBE": 0.38}, "top": {"HSE06": 3.3, "HISS": 3.4, "r²SCAN": 3.18, "r²SCAN+rVV10": 3.07, "RPBE": 3.47}, "end": {"HSE06": 0.12, "HISS": 0.08, "r²SCAN": 0.06, "r²SCAN+rVV10": -0.05, "RPBE": 0.35}}, "agreement_of_the_functionals": {"spread_of_the_barrier": "0.17 eV, or 5% of HSE06's barrier", "all_give_the_reaction_energy_one_sign": true}, "paths": {"HSE06": {"distance_along_it_angstrom": [0.0, 0.66, 2.75, 4.46, 6.21, 8.45, 10.0], "uncorrected_energy_eV": [0.0, 0.06, 0.62, 3.13, 0.59, 0.01, -0.06], "lengths_angstrom": {"O190–H283": [0.96, 0.96, 0.96, 2.05, 3.01, 4.5, 4.82], "O190–H284": [4.68, 4.15, 2.46, 1.58, 0.96, 0.96, 0.96], "H283–H285": [3.72, 3.67, 2.62, 1.28, 0.74, 0.74, 0.74], "H284–H285": [0.74, 0.74, 0.73, 0.8, 2.5, 3.76, 5.13]}}, "r²SCAN": {"distance_along_it_angstrom": [0.0, 1.4, 3.09, 4.41, 6.09, 8.16, 9.74], "uncorrected_energy_eV": [0.0, 0.25, 0.85, 3.09, 0.61, 0.02, -0.05], "lengths_angstrom": {"O190–H283": [0.96, 0.96, 0.98, 2.04, 2.84, 4.23, 4.77], "O190–H284": [4.62, 3.35, 2.14, 1.6, 0.96, 0.96, 0.97], "H283–H285": [3.68, 3.24, 2.28, 1.29, 0.73, 0.74, 0.74], "H284–H285": [0.74, 0.74, 0.73, 0.8, 2.45, 3.78, 5.09]}}}, "hydrogen's_vibrations_in_r²SCAN": {"moving_atoms_with_all_others_held": ["H283", "H284", "H285"], "harmonic_modes_per_cm": {"start": [187, 219, 266, 314, 395, 409, 805, 3686, 4430], "top": ["805i", 485, 650, 1012, 1113, 1338, 1499, 2374, 3416], "end": [178, 190, 266, 309, 398, 433, 961, 3540, 4435]}, "zero_point_energy_to_add_eV": {"barrier": {"H": 0.073, "D": 0.052}, "reverse_barrier": {"H": 0.073, "D": 0.052}, "reaction_energy": {"H": 0.0, "D": 0.0}}}, "rates": {"about": "Estimates as (kT/h) exp(−barrier/kT), with any zero-point term above, and with no entropy or tunnelling. They are for atoms that already lie as at that end, so the supply of a reactant isn't in them. A barrier under 0.15 eV has none, nor has a path with no top between its ends, or an end that is held or that lies over a dip. The isotope ratio is from the harmonic partition functions of the modes above. An error of 0.1 eV is a factor of 18 at 125 °C, and of 6 at 400 °C.", "forward at 125 °C": {"log10_per_second": {"HSE06": -27.6, "HISS": -29.1, "r²SCAN": -27.0, "r²SCAN+rVV10": -27.0, "RPBE": -27.0}, "spread_in_decades": 2.1, "rate_over_that_with_D_for_every_moving_H": 1.4}, "forward at 400 °C": {"log10_per_second": {"HSE06": -10.8, "HISS": -11.7, "r²SCAN": -10.5, "r²SCAN+rVV10": -10.5, "RPBE": -10.5}, "spread_in_decades": 1.2, "rate_over_that_with_D_for_every_moving_H": 1.7}, "reverse at 125 °C": {"log10_per_second": {"HSE06": -28.4, "HISS": -30.0, "r²SCAN": -27.6, "r²SCAN+rVV10": -27.5, "RPBE": -27.5}, "spread_in_decades": 2.5, "rate_over_that_with_D_for_every_moving_H": 1.4}, "reverse at 400 °C": {"log10_per_second": {"HSE06": -11.3, "HISS": -12.3, "r²SCAN": -10.8, "r²SCAN+rVV10": -10.8, "RPBE": -10.8}, "spread_in_decades": 1.5, "rate_over_that_with_D_for_every_moving_H": 1.7}}, "electrons_in_HSE06": {"gap of 4H-SiC, eV": 3.13, "start": {"iao_charges": {"H283": 0.4, "H284": 0.0, "H285": 0.0, "O190": -0.84}, "localised orbitals over the valence edge of 4H-SiC": [{"eV": -2.49, "spin": "both", "filling": 1.0, "largest_shares": {"O190": 0.23, "O227": 0.1, "O244": 0.04}}]}, "top": {"iao_charges": {"H283": 0.4, "H284": 0.14, "H285": -0.11, "O190": -1.02}, "localised orbitals over the valence edge of 4H-SiC": [{"eV": -0.77, "spin": "both", "filling": 1.0, "largest_shares": {"O190": 0.54}}, {"eV": -0.57, "spin": "both", "filling": 1.0, "largest_shares": {"O190": 0.57}}]}, "end": {"iao_charges": {"H283": 0.0, "H284": 0.4, "H285": 0.0, "O190": -0.85}}}, "ends_in_HSE06": {"start": [{"atom": "H283", "bonds_angstrom": {"O190": 0.96}}, {"atom": "H284", "bonds_angstrom": {"H285": 0.742}}, {"atom": "H285", "bonds_angstrom": {"H284": 0.742}}, {"atom": "O190", "bonds_angstrom": {"H283": 0.96, "Si200": 1.605}, "bond_angles_degrees": [117.1]}], "end": [{"atom": "H283", "bonds_angstrom": {"H285": 0.742}}, {"atom": "H284", "bonds_angstrom": {"O190": 0.965}}, {"atom": "H285", "bonds_angstrom": {"H283": 0.742}}, {"atom": "O190", "bonds_angstrom": {"H284": 0.965, "Si200": 1.597}, "bond_angles_degrees": [120.6]}]}, "near_atoms_in_HSE06_angstrom": {"start": {"H285": [1.06, 0.0, 1.57], "H284": [0.61, 0.12, 2.14], "H283": [-0.83, 0.89, -1.51], "O269": [-0.02, 2.08, 0.08], "O221": [-0.04, -2.01, -0.37], "O190": [-1.6, 0.55, -1.97], "Si217": [1.36, -1.73, -1.12], "O267": [1.09, -0.53, -2.22], "O265": [-2.01, -1.09, 1.23], "O239": [2.42, -1.4, 0.08], "O223": [-2.06, 1.48, 1.67], "O280": [2.46, 1.66, -0.78], "Si216": [-1.05, 2.64, 1.23], "Si193": [1.37, 2.78, -0.41], "Si200": [-3.02, 1.18, -1.6], "O227": [-3.57, 0.54, -0.21], "Si219": [0.97, -0.39, -3.83], "O260": [-0.1, 3.23, 2.42], "O244": [-2.9, 2.8, -1.51], "O251": [-0.12, -0.8, 4.34], "O279": [-0.08, 0.74, -4.41], "O266": [2.08, 0.63, 4.37], "O278": [-4.09, 0.75, -2.73], "Si206": [1.38, -0.72, 4.9], "O234": [-2.47, -1.54, -4.48]}, "top, those over 0.1 Å from the start": {"H285": [0.0, 0.0, 0.0], "H284": [-0.51, 0.08, -0.62], "H283": [-0.17, 1.25, -0.24], "O269": [0.03, 2.19, 0.13], "O221": [-0.03, -2.25, -0.41], "O190": [-1.45, 0.66, -1.74], "Si216": [-1.12, 2.71, 1.31], "Si193": [1.47, 2.89, -0.42], "Si200": [-2.91, 1.16, -1.59]}, "end, those over 0.1 Å from the start": {"H284": [-1.25, 0.81, -2.96], "H283": [0.6, 0.1, 2.15], "O190": [-1.63, 0.6, -2.09], "O227": [-3.47, 0.51, -0.26], "O278": [-4.19, 0.83, -2.71]}}, "other_routes_in_r²SCAN": ["Its start relaxed to quite another structure.", "Its top lies 0.10 eV over the given one's."], "run_times": ["r²SCAN relaxation in our DFT code (282 atoms): 48 s on 16 vCPUs (AMD EPYC).", "r²SCAN single point with a search for lower states in our DFT code, 4 runs (282 to 284 atoms): 100 to 268 s each on 16 vCPUs (AMD EPYC, Intel Xeon).", "sketches of the reaction's routes from a model of springs: 4 s on 2 vCPUs (AMD EPYC).", "searches for saddles and their ends with a learned potential, and not DFT (284 atoms): 55 s on one shared H100.", "r²SCAN single point in our DFT code, 3 runs (284 atoms): 46 to 73 s each on 16 vCPUs (Intel Xeon, Intel Xeon 6975P-C, Intel Xeon Platinum 8375C).", "r²SCAN relaxation of a reaction's end in our DFT code, 6 runs (284 atoms): 59 to 348 s each on 16 vCPUs (AMD EPYC 9755, AMD EPYC 9R45, Intel Xeon).", "r²SCAN elastic band in our DFT code, 2 runs (284 atoms): 1,170 to 1,278 s each on 16 vCPUs (AMD EPYC, Intel Xeon).", "HSE06 relaxation in our DFT code (282 atoms): 221 s on 16 vCPUs (AMD EPYC).", "HSE06 single point with a search for lower states in our DFT code (282 atoms): 29 s on one H200.", "HSE06 relaxation of a reaction's end in our DFT code, 2 runs (284 atoms): 219 to 299 s each on 16 vCPUs (AMD EPYC).", "HSE06 elastic band in our DFT code (284 atoms): 3,580 s on 32 vCPUs (AMD EPYC).", "HSE06 single point with a search for lower states in our DFT code, 3 runs (284 atoms): 30 to 31 s each on one H100.", "HISS single point with a search for lower states in our DFT code, 3 runs (284 atoms): 44 to 47 s each on one H100.", "HISS single point with a search for lower states in our DFT code (282 atoms): 53 s on one H200.", "RPBE single point with a search for lower states in our DFT code, 4 runs (282 to 284 atoms): 77 to 99 s each on 16 vCPUs (AMD EPYC, Intel Xeon).", "r²SCAN+rVV10 single point with a search for lower states in our DFT code, 4 runs (282 to 284 atoms): 80 to 231 s each on 16 vCPUs (AMD EPYC, Intel Xeon).", "r²SCAN displacements of hydrogen in our DFT code, 3 runs (284 atoms): 467 to 871 s each on 16 vCPUs (Intel Xeon)."]}